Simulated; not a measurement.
{"property": "core-level binding energies and their shifts (XPS)", "surface": "hydroxylated α-Al₂O₃(0001), with 15.3 bridging OH per nm²", "species": "What this step leaves on the surface.", "step": "First ligand exchange, on hydroxylated α-Al₂O₃(0001), with 15.3 bridging OH per nm²: HfI₄ binds at O–H and loses I as HI", "equation": "O–H* + HfI₄ → O–HfI₃* + HI", "notation": "A star marks what is bound to the surface.", "molecules": ["HfI₄, hafnium tetraiodide", "HI, hydrogen iodide"], "structure_from": "r²SCAN+rVV10 in our DFT code relaxed it, after a search with a learned potential. In that functional the step's energy is -2.14 eV, where a negative one is downhill. That doesn't show that the step occurs, and the product may have lower forms.", "series": ["Core levels after a step on several surfaces: HfI₄ binds at X–H and loses I as HI, changing the surface", "Core levels after a step on hydroxylated α-Al₂O₃(0001), with 15.3 bridging OH per nm²: MI₄ binds at O–H and loses I as HI, changing the central atom M", "Core levels after a step on hydroxylated α-Al₂O₃(0001), with 15.3 bridging OH per nm²: HfL₄ binds at O–H and loses L as HL, changing the ligand L"], "slab": "The slab was cut from the bulk crystal, with 4 Al–O₃–Al layers, of which the lowest is held. Each outer Al was replaced by three H. Its back is bare and relaxed. Here its cell has 49 Al, 84 O, 20 H, Hf and 3 I in all, on 1.37 nm², which makes 0.73 of the added species per nm².", "definition": "A binding energy is the energy that takes one electron out of that atom's core shell, with the other electrons relaxed and the nuclei held, as in the main line of an X-ray photoelectron spectrum (XPS). It counts from the clean face's vacuum level, with the substrate's own lines held where they are on the clean face, as spectra are aligned in practice. A measured spectrum counts from the sample's Fermi level, and so lies several eV lower, so it's the distances between the lines here, the substrate's included, that compare with one. A shift is this line less the other, so that a positive one is a higher binding energy. Its initial-state part is the change in the depth of the shell's Kohn–Sham level without a hole, and its final-state part is the rest, which is negative where the hole is better screened. Satellites, multiplets and vibrations are left out.", "method": "Plane-wave PAW DFT in VASP 6.6.1, in r²SCAN, HSE06 and PBEsol, all on that one structure, with a cutoff of 450 eV, real-space projectors, Gaussian smearing of 0.05 eV, the Γ point, and the Coulomb kernel cut off across the vacuum. The PAW files are Al_GW, O, H, Hf_sv_GW and I. Each energy is the difference of two self-consistent total energies, with and without the hole (ΔSCF). The hole is spherical and has no spin, and the rest of the core is frozen. The runs have no spin. The electron leaves the slab. Our own classical correction turns the thin slab, with a hole in every cell, into a thick solid with one hole. It treats the hole as a charge in a layered dielectric (after Komsa and Pasquarello, Phys. Rev. Lett. 110, 095505, 2013), whose permittivity is the slab's own answer to a field in r²SCAN. With a hole the bands' fillings are held, with few or no empty bands, so VASP's warnings of too few bands and of their order are expected. The energy is minimised until a step gains under 3 meV, or for at most 16 steps (twice, if those still gain over 30), in PBEsol from the ground state's orbitals, and then in each other functional from the last one's. That aims at the state which grows out of the ground state, though where the hole pulls an empty level down, electrons can drift into it. Charges are Bader's, from critic2, and count the hole's own. They're only a rough guide to a shift, since a hole makes its atom's basin swell, and the border between two atoms of one element moves easily. So a species' gain of Bader electrons overstates what the hole draws from the slab, most of all where its atom is bonded to the surface. A bond here is a distance within about 0.4 Å of the sum of two covalent radii.", "scale": "The calculation gives only differences, so each functional is made to match one measured line of each element, which no shift depends on: Hf 4f7/2 at 14.2 eV from the Fermi level in hafnium (as given by the X-Ray Data Booklet), with HSE06 made to match r²SCAN on HfCl4 gas instead; I 3d5/2 at 627.56 eV in HI gas (as given by Beach, 1985); O 1s at 539.9 eV in H2O gas (as given by Ozaki et al., 2016); Al 2p3/2 at 72.7 eV from the Fermi level in aluminium (as given by Preobrajenski et al., 2021), with HSE06 made to match r²SCAN on AlCl3 gas instead. ", "known_errors": "Our lab check was on OH, water and small molecules on oxides, half of them on TiO₂. r²SCAN missed 14 measured shifts between two lines of one element in one sample by 0.30 eV on average, or 11% of their mean size (HSE06 by 0.31 eV and PBEsol by 0.29 eV), and by 1.1 at most, and had the right sign in 14 of the 14 of 0.2 eV or more. It missed 4 distances between lines of unlike elements by 0.34 eV on average, or 0.16% (HSE06 by 0.26 eV and PBEsol by 0.53 eV), and by 0.5 at most. That met our own marks. It had no case like this one, with such a species on this sort of substrate, so these values' errors may be larger. A transition metal's own line in a compound is less sure: r²SCAN missed 6 measured shifts of Ti, Cr, Fe and Co between gases by 0.45 eV on average, or 18% (HSE06 by 0.30 eV). The scale of Hf and Al is set in a metallic crystal, and carries over to other materials less well. On such scales r²SCAN's binding energies of gases were off from measurements by -0.1 to +0.1 eV for Sn, -1.2 to -0.3 eV for Ti, -1.1 to -0.3 eV for Cr, +0.3 to +0.4 eV for Fe and +0.2 to +0.9 eV for Co (at most 0.3%), and no other element was tested. A distance between such a line and another element's has that error too, and shifts between like compounds should be surer. On the molecules by which we chose the PAW files, r²SCAN's shifts differed on average from those of all-electron PySCF, whose whole core relaxes, by 0.04 eV for Hf (2%; 3 molecules; 0.25 eV in the final-state part alone), 0.05 eV for I (1%; 3 molecules; 0.32 eV in the final-state part alone), 0.03 eV for O (2%; 8 molecules; 0.05 eV in the final-state part alone) and 0.15 eV for Al (6%; 6 molecules; 0.09 eV in the final-state part alone). In tests on a few insulators and semiconductors, a line moved by 0.03 eV on average and 0.16 at most with the holes twice as far apart, at the same coverage (21 holes, in PBEsol); by 0.03 eV on average and 0.10 at most with a thicker slab (9 holes, in PBEsol); by 0.01 eV on average and 0.08 at most with a finer k-mesh (15 holes, in PBEsol); by 0.03 eV on average and 0.13 at most with a cutoff of 600 eV and exact projectors (9 holes, in r²SCAN). Between our thin slabs of one compound, the distance of the substrate's own lines from each other varies by up to about 0.4 eV (0.7 in SrTiO₃). No shift of a surface species from a free molecule was checked against measurements, and such a one also has the error of the face's vacuum level. The lines are for this coverage, and include the field of the species in the other cells. In three PBEsol tests outside metals, a quarter of the coverage moved a line by 0.14 to 0.37 eV, or 14 to 27% of the species' change to the vacuum level. A line also depends on its structure: bonds 0.02 Å shorter moved one molecule's Hf 4f by 0.22 eV.", "substrate": {"about": "Its own lines are of a hole on one atom near the clean slab's middle, which is only 4 Å under its outermost atoms, moved by their initial-state shifts to the mean of that element's atoms there.", "binding_energy_eV": {"Al 2p3/2": {"r²SCAN": 77.52, "HSE06": 77.42, "PBEsol": 77.28}, "O 1s": {"r²SCAN": 534.24, "HSE06": 534.16, "PBEsol": 534.34}}, "standard_deviation_of_those_atoms'_levels_in_r²SCAN_eV": {"Al": 0.13, "O": 0.04}, "electronic_permittivity_in_the_slab's_middle_in_r²SCAN": 3.1, "change_of_the_vacuum_level_from_the_clean_face's_in_r²SCAN_eV": 1.74}, "lines": [{"line": "Hf 4f7/2", "atom": "Hf1", "which_is": "Hf in HfI3, bonded to 3 I, and to 3 O of the surface", "atoms_like_it_with_itself": 1, "bond_lengths_ang": {"I": [2.8, 2.83, 2.87], "surface O": [1.95, 2.18, 2.23]}, "height_over_the_clean_face's_outermost_heavy_atom_ang": 1.6, "binding_energy_eV": {"r²SCAN": 20.91, "HSE06": 20.94, "PBEsol": 20.53}, "shifts": [{"from": "free HfI4's Hf bonded to 4 I", "eV": {"r²SCAN": -2.38, "HSE06": -2.4, "PBEsol": -2.43}, "initial-state_part_in_r²SCAN_eV": -1.9, "final-state_part_in_r²SCAN_eV": -0.48}], "in_r²SCAN": {"bader_charge_without_and_with_the_hole_e": [2.36, 2.26], "species'_gain_of_bader_electrons_with_the_hole": 0.37, "correction_for_the_hole's_images_already_included_eV": 2.48}}, {"line": "I 3d5/2", "atom": "I2", "which_is": "I in HfI3, bonded to Hf", "atoms_like_it_with_itself": 3, "bond_lengths_ang": {"Hf": [2.8]}, "hydrogen_bonds": ["accepted from O, 2.69 Å from the H"], "height_over_the_clean_face's_outermost_heavy_atom_ang": 3.1, "binding_energy_eV": {"r²SCAN": 623.35, "HSE06": 623.37, "PBEsol": 623.42}, "shifts": [{"from": "free HfI4's I bonded to Hf", "eV": {"r²SCAN": -2.95, "HSE06": -2.97, "PBEsol": -2.9}, "initial-state_part_in_r²SCAN_eV": -2.25, "final-state_part_in_r²SCAN_eV": -0.7}], "in_r²SCAN": {"bader_charge_without_and_with_the_hole_e": [-0.6, 0.1], "species'_gain_of_bader_electrons_with_the_hole": 0.18, "range_of_the_like_atoms'_initial-state_shifts_from_this_one_eV": [-0.29, 0.15], "correction_for_the_hole's_images_already_included_eV": 2.54}}, {"line": "O 1s", "atom": "O3", "which_is": "surface O bonded to H and 2 Al, and to Hf of the species", "atoms_like_it_with_itself": 1, "bond_lengths_ang": {"H": [0.98], "Al": [1.87, 2.1], "species Hf": [2.23]}, "hydrogen_bonds": ["donated to O, 1.99 Å from the H", "donated to O, 2.15 Å from the H"], "height_over_the_clean_face's_outermost_heavy_atom_ang": 0.1, "binding_energy_eV": {"r²SCAN": 535.98, "HSE06": 535.92, "PBEsol": 535.94}, "shifts": [{"from": "the substrate's own line", "eV": {"r²SCAN": 1.74, "HSE06": 1.77, "PBEsol": 1.6}, "initial-state_part_in_r²SCAN_eV": 1.49, "final-state_part_in_r²SCAN_eV": 0.25}], "in_r²SCAN": {"bader_charge_without_and_with_the_hole_e": [-1.49, -0.93], "correction_for_the_hole's_images_already_included_eV": 2.32}}, {"line": "O 1s", "atom": "O4", "which_is": "surface O bonded to H and 2 Al, and to Hf of the species", "atoms_like_it_with_itself": 1, "bond_lengths_ang": {"H": [0.99], "Al": [1.91, 2.04], "species Hf": [2.18]}, "hydrogen_bonds": ["donated to O, 2.05 Å from the H", "donated to O, 2.05 Å from the H"], "height_over_the_clean_face's_outermost_heavy_atom_ang": 0.0, "binding_energy_eV": {"r²SCAN": 536.29, "HSE06": 536.24, "PBEsol": 536.25}, "shifts": [{"from": "the substrate's own line", "eV": {"r²SCAN": 2.05, "HSE06": 2.09, "PBEsol": 1.91}, "initial-state_part_in_r²SCAN_eV": 1.86, "final-state_part_in_r²SCAN_eV": 0.19}], "in_r²SCAN": {"bader_charge_without_and_with_the_hole_e": [-1.5, null], "correction_for_the_hole's_images_already_included_eV": 2.32}}, {"line": "O 1s", "atom": "O5", "which_is": "surface O bonded to 2 Al, and to Hf of the species", "atoms_like_it_with_itself": 1, "bond_lengths_ang": {"Al": [1.84, 1.97], "species Hf": [1.95]}, "hydrogen_bonds": ["accepted from O, 2.26 Å from the H"], "height_over_the_clean_face's_outermost_heavy_atom_ang": 0.0, "binding_energy_eV": {"r²SCAN": 534.16, "HSE06": 534.1, "PBEsol": 534.27}, "shifts": [{"from": "the substrate's own line", "eV": {"r²SCAN": -0.08, "HSE06": -0.05, "PBEsol": -0.07}, "initial-state_part_in_r²SCAN_eV": 0.34, "final-state_part_in_r²SCAN_eV": -0.42}], "in_r²SCAN": {"bader_charge_without_and_with_the_hole_e": [-1.44, -0.86], "correction_for_the_hole's_images_already_included_eV": 2.35}}], "agreement_of_the_functionals": {"shifts_whose_sign_they_agree_on": 4, "shifts_whose_sign_they_disagree_on": 0, "other_shifts_within_0.1_eV_of_zero_in_one_or_more": 1, "their_mean_span": "0.10 eV, or 6% of the shifts' mean size"}, "clean_face's_top_atoms'_binding_energies_in_r²SCAN_eV": ["O bonded to H and 2 Al, 0.0 Å deep: 535.89", "O bonded to 4 Al, 2.2 Å deep: 534.48"], "structure": {"about": "In Å, with z along the outward normal. The atoms with lines are numbered, and the rest of the species and the slab's nearest atoms follow.", "cell_ang": [[12.576, 0.0, 0.0], [-6.288, 10.891, 0.0], [0.0, 0.0, 20.0]], "atoms": ["Hf1 0.00 0.00 0.00", "I2 -0.19 -2.32 1.55", "O3 -0.09 1.64 -1.51", "O4 1.50 -0.36 -1.54", "O5 -0.98 -0.70 -1.54", "I 2.26 0.99 1.47", "I -1.89 1.46 1.51", "H -0.98 2.05 -1.52", "H 2.29 0.23 -1.52", "Al -2.54 -0.40 -2.46", "Al 1.05 2.77 -2.46", "Al 1.93 -1.95 -2.49", "Al 0.11 0.13 -2.95", "H -1.30 -2.94 -1.50", "H -3.03 1.18 -0.71", "H 2.72 2.30 -0.72", "O -1.45 0.59 -3.75", "O 0.55 -1.46 -3.73", "O 1.31 1.28 -3.73", "H -3.26 -1.80 -0.72", "H 0.95 -3.22 -0.71", "O -0.35 3.20 -3.71", "O -2.93 1.16 -1.66", "O 3.03 -0.97 -3.71", "O 2.57 2.26 -1.67", "O 0.63 4.28 -1.58", "O -2.26 -1.82 -3.71", "O 0.77 -3.04 -1.64", "O -3.65 -1.51 -1.55", "O 3.44 -2.37 -1.61", "O -1.89 3.82 -1.62"]}, "run_times": ["the ground state of a slab in VASP, in PBEsol and then r²SCAN and then HSE06, with its answer to a field (157 atoms): 2,397 s on 16 vCPUs (AMD EPYC).", "a core hole of a slab in VASP, in PBEsol and then r²SCAN and then HSE06, 5 runs (157 atoms): 959 to 1,740 s each on 16 vCPUs (AMD EPYC, Intel Xeon)."]}